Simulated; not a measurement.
{"formula": "Sn3P4", "space_group": "C2/m", "property": "orbital make-up of the electronic states", "method": {"name": "r²SCAN, with Löwdin's projections of the states", "program": "our DFT code", "known_error": "In our tests on 61 crystals, our DFT code and VASP agreed within 0.05 eV on a centre and 1 point on a share nine times in ten, but another choice of orbitals often changes a share by 10 to 60% of itself, and typically moves a centre by 0.1 eV, or by 0.3 for an early metal's d and 0.7 for a metal's p."}, "notes": ["Our DFT code projects the states on free atoms' orbitals, made orthogonal by Löwdin's method, and our own script averages over energy, so counts and shares are approximate.", "A shell's centre is the mean energy of the middle 80% of its filled states, over all its element's atoms, and its marks are the means around their 10% and 90% points. Its count includes its share of the bonds, so a formally empty shell has one too.", "Energies are from the Fermi level, and states are counted down to −17 eV. A shell may have gaps between its marks, so its centre is a mean and needn't be a level. Weight in a distant band can pull a mark far out, and the centre too.", "Densities of states are of both spins, and are converged to about 5%, except beside narrow peaks and in dips. Those at the Fermi level are averaged over about 0.1 eV, so beside a steep edge they take in its tail.", "The rest of the states lies in shells that aren't named, such as most elements' outer s, or in no orbital, as between the atoms.", "These states are calculated without spin–orbit coupling, which would split Sn 5p."], "structure": {"cell": {"a": 14.151, "b": 3.876, "c": 6.568, "beta": 116.66}, "sites": [["Sn", "2a", 0, 0, 0], ["Sn", "4i", 0.311, 0, 0.2712], ["P", "4i", 0.0676, 0, 0.4689], ["P", "4i", 0.3528, 0, 0.9272]], "relaxed_in": "r²SCAN", "starting_structure": "a calculated one from the Open Quantum Materials Database"}, "values": {"filled_shells": {"Sn 5s": {"electrons_per_atom": 1.5, "centre_eV": -7.34, "lower_mark_eV": -11.9, "upper_mark_eV": -1.9}, "Sn 5p": {"electrons_per_atom": 2.1, "centre_eV": null, "lower_mark_eV": null, "upper_mark_eV": -1.3}, "P 3p": {"electrons_per_atom": 3.6, "centre_eV": -3.68, "lower_mark_eV": -8.0, "upper_mark_eV": -1.2}}, "states_at_the_fermi_level_per_eV_per_atom": 0.27, "mean_states_per_eV_per_atom_in_ranges_from_the_fermi_level": {"−1.5 to 0 eV": 0.31, "−0.3 to 0 eV": 0.29, "0 to 0.3 eV": 0.31, "0 to 1.5 eV": 0.34}, "shares_at_the_fermi_level_percent": {"P 3p": 44, "Sn 5p": 26, "Sn 5s": 19, "the rest": 10}, "states_at_the_fermi_level_per_eV_per_atom_of_its_element": {"Sn 5s": 0.12, "Sn 5p": 0.16, "P 3p": 0.21}}, "ground_state": {"method": "r²SCAN", "program": "our DFT code", "energy_above_hull_meV_per_atom": 88, "magnetic_order": "none"}, "notes_on_the_results": {"notes": ["Part of Sn 5p lies far down, among the s bands, which pull its lower mark down to −11.6 eV, and can pull its centre too, which comes out at −4.77 eV, so neither is given as a value.", "Within 1.5 eV of the Fermi level the density of states, per eV and atom and averaged over about 0.1 eV, is highest (0.45) at +1.40 eV. Within 1.5 eV of the Fermi level it is lowest (0.21) at −0.50 eV.", "The remaining notes are on the crystal's structure and ground state.", "Another structure of this formula, one built by analogy with a form of Sn₃As₄, in space group P-43m, lies 7 meV per atom below the crystal."]}, "run_times": {"this_property": ["Our DFT code, r²SCAN single point with density of states (7 atoms, 600 k-points, 3,564-point k-mesh for the density of states): 55 s on 16 vCPUs (Intel Xeon)."]}}